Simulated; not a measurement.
{"formula": "C10H12CoN2O8S2", "space_group": "C2/c", "property": "electric field gradients and quadrupole couplings", "method": {"name": "r²SCAN+rVV10", "program": "dft", "known_error": "In our tests on 74 crystals, none a known magnet or with a U, 83 quadrupole couplings lay typically 10% from the measured ones, but small ones can be far off, and in four salts with nearly degenerate d orbitals Fe's Mössbauer splittings were mostly 1.6 to 3 times too large."}, "notes": ["The gradients are for atoms at rest. Vzz is the tensor's principal value of largest size. A coupling is the size of eQVzz/h, for the isotope's tabulated quadrupole moment Q (Stone, IAEA, INDC(NDS)-0833, 2021). A site's number counts its element's sites in the structure's order.", "The gradients are those of the magnetic state, whose order, uneven filling of the orbitals or slight distortion can give a site a gradient or an asymmetry that the structure's symmetry forbids. Where it makes a site's atoms differ, the largest is given. An NQR line leaves out the hyperfine field of that order, which would split it.", "Our tests had no ²H, and no ¹⁴N in a molecule. Where water or a CH₃, NH₃ or NH₄ group turns, a measured coupling is an average, and can be far smaller.", "The remaining notes are on the crystal's structure and ground state.", "Without a U, the gap in r²SCAN+rVV10 of a compound with moments on an open d shell can be several times too narrow.", "r²SCAN+rVV10 can choose the wrong magnetic order, or give one to a crystal that really has none."], "caution": "Some of these results are doubtful; see the notes after them.", "structure": {"cell": {"a": 13.412, "b": 7.043, "c": 15.762, "beta": 107.84}, "sites": [["N", "8f", 0.0583, 0.1632, 0.3913], ["H", "8f", 0.038, 0.3548, 0.0731], ["H", "8f", 0.0459, 0.3128, 0.5903], ["H", "8f", 0.1054, 0.4765, 0.7757], ["H", "8f", 0.1512, 0.402, 0.2093], ["H", "8f", 0.2012, 0.0984, 0.6428], ["H", "8f", 0.2593, 0.0807, 0.0296], ["Co", "4e", 0, 0.1931, 0.25], ["C", "8f", 0.0278, 0.2599, 0.4524], ["C", "8f", 0.0758, 0.2376, 0.5433], ["C", "8f", 0.1376, 0.0413, 0.421], ["C", "8f", 0.1614, 0.1167, 0.5725], ["C", "8f", 0.1934, 0.0156, 0.5099], ["O", "8f", 0.099, 0.4061, 0.2411], ["O", "8f", 0.1165, 0.0084, 0.7535], ["O", "8f", 0.1119, 0.2864, 0.8456], ["O", "8f", 0.2231, 0.3762, 0.1381], ["S", "8f", 0.1635, 0.1072, 0.8388]], "relaxed_in": "r²SCAN+rVV10", "starting_structure": "a measured one from the Crystallography Open Database"}, "values": {"sites": {"N": {"Vzz_1e21_V_per_m2": -7.19, "asymmetry": 0.12, "isotope": "14N", "quadrupole_coupling_size_MHz": 3.55, "highest_NQR_line_MHz": 2.77}, "H1": {"Vzz_1e21_V_per_m2": 2.81, "asymmetry": 0.08, "isotope": "2H", "quadrupole_coupling_size_MHz": 0.194, "highest_NQR_line_MHz": 0.15}, "H2": {"Vzz_1e21_V_per_m2": 2.81, "asymmetry": 0.06, "isotope": "2H", "quadrupole_coupling_size_MHz": 0.195, "highest_NQR_line_MHz": 0.149}, "H3": {"Vzz_1e21_V_per_m2": 3.41, "asymmetry": 0.15, "isotope": "2H", "quadrupole_coupling_size_MHz": 0.235, "highest_NQR_line_MHz": 0.185}, "H4": {"Vzz_1e21_V_per_m2": 3.42, "asymmetry": 0.13, "isotope": "2H", "quadrupole_coupling_size_MHz": 0.236, "highest_NQR_line_MHz": 0.185}, "H5": {"Vzz_1e21_V_per_m2": 2.86, "asymmetry": 0.05, "isotope": "2H", "quadrupole_coupling_size_MHz": 0.197, "highest_NQR_line_MHz": 0.15}, "H6": {"Vzz_1e21_V_per_m2": 2.81, "asymmetry": 0.05, "isotope": "2H", "quadrupole_coupling_size_MHz": 0.194, "highest_NQR_line_MHz": 0.148}, "Co": {"Vzz_1e21_V_per_m2": -12.4, "asymmetry": 0.85, "Vzz_axis": "along c", "isotope": "59Co", "quadrupole_coupling_size_MHz": 126, "highest_NQR_line_MHz": 24.9}, "C1": {"Vzz_1e21_V_per_m2": 3.06, "asymmetry": 0.94}, "C2": {"Vzz_1e21_V_per_m2": 3.33, "asymmetry": 0.06}, "C3": {"Vzz_1e21_V_per_m2": -1.77, "asymmetry": 0.83}, "C4": {"Vzz_1e21_V_per_m2": 4.14, "asymmetry": 0.06}, "C5": {"Vzz_1e21_V_per_m2": 3.15, "asymmetry": 0.23}, "O1": {"Vzz_1e21_V_per_m2": -14.3, "asymmetry": 0.61, "isotope": "17O", "quadrupole_coupling_size_MHz": 8.87, "highest_NQR_line_MHz": 2.5}, "O2": {"Vzz_1e21_V_per_m2": 12.3, "asymmetry": 0.35, "isotope": "17O", "quadrupole_coupling_size_MHz": 7.61, "highest_NQR_line_MHz": 2.23}, "O3": {"Vzz_1e21_V_per_m2": 12.1, "asymmetry": 0.28, "isotope": "17O", "quadrupole_coupling_size_MHz": 7.47, "highest_NQR_line_MHz": 2.21}, "O4": {"Vzz_1e21_V_per_m2": 12.2, "asymmetry": 0.23, "isotope": "17O", "quadrupole_coupling_size_MHz": 7.55, "highest_NQR_line_MHz": 2.24}, "S": {"Vzz_1e21_V_per_m2": 1.11, "asymmetry": 0.82, "isotope": "33S", "quadrupole_coupling_size_MHz": 1.86, "highest_NQR_line_MHz": 1.03}}}, "ground_state": {"method": "r²SCAN+rVV10", "program": "dft", "energy_above_hull_meV_per_atom": 225, "magnetic_order": "ferromagnetic", "kind_of_order_is_decided_in_this_method": false}, "notes_on_the_results": {"notes": ["By Löwdin's projections, Co's d orbitals hold 7.25 electrons, and dxy + dx²−y² − (dxz + dyz)/2 − dz² is −0.42, with z along the axis of Vzz. These counts move charge from anions to cations, so they compare only between sites with like neighbours, and to about 0.03 electron. A positive imbalance makes Vzz more positive, but uneven p orbitals, which aren't counted, often outweigh it.", "Where the asymmetry is near 1, Vzz's sign and axis say little.", "The remaining notes are on the crystal's structure and ground state.", "Its volume ends 5% smaller than in the measured structure from which it began. The calculation leaves out thermal and zero-point expansion.", "The magnetic order is undecided, since the lowest states are too close to rank with confidence. The spins lie 7.0 Å or more apart and hardly couple, so they would be paramagnetic at all but the lowest temperatures."]}, "run_times": {"this_property": ["r²SCAN+rVV10 single point with electric field gradients (70 atoms, 64 k-points, spin-polarised): 4.2 min on 16 vCPUs (Intel Xeon).", "r²SCAN+rVV10 single point (70 atoms, 64 k-points, spin-polarised): 2.7 min on 16 vCPUs (Intel Xeon).", "Together these used 1.8 vCPU-hours."]}}